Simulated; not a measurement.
{"material": "amorphous SiO₂/largely crystalline HfO₂ with an oxide layer of 50% Dy and 50% Gd, at 3.6×10¹⁴ cations/cm²", "family": "thinner and thicker dipole layers between amorphous silica and largely crystalline hafnia", "design": {"dopant": "Dy", "codopant": "Gd", "share": 50, "cations": 4}, "added_cations_1e14_per_cm2": {"Dy": 1.81, "Gd": 1.81}, "method": "Learned potentials made this structure. NEP89 quenched the two films, and PET-MAD relaxed them, and then, with every mass set to 25 u, melted the middle of the stack at 5000 K, held it at 3200 K for 4.5 ps, cooled it to 1400 K in 9 ps and then to 100 K, and relaxed it. r²SCAN in VASP at 420 eV (PAW, Γ point, dipole correction) then relaxed it for up to 12 steps, towards 0.12 eV/Å. Atoms tagged 0 stayed where the potentials put them, and those tagged 2 moved as one body. A threshold shift is the vacuum step of a blank, which is the same stack with a layer of HfO₂, less this stack's. The learned potential is poor for open 4f shells, so it melted Y in place of Dy, and only the DFT relaxation tells the two apart. There Dy is trivalent, with its 4f electrons held in the core, so their levels are left out of the gap. The learned potential is poor for open 4f shells, so it melted Y in place of Gd, and only the DFT relaxation tells the two apart. There Gd is trivalent, with its 4f electrons held in the core, so their levels are left out of the gap. Our DFT code has no PAW file of Eu, Gd or Yb with 4f in the core, so VASP calculated these cells. The undoped ones are our DFT code's. The blank's layer has as many cations as this one. What HSE06 adds to the blank is taken from a blank with eight. No cell was tested for whether bonds still join the silica to the hafnia.", "check_against_measurements": "At this dose the method failed its check. With La, Al and Y, mean shifts from the blank were 0.165 V off, where predicting no shift gives 0.166, though the three came out in the measured order. From the stack with no layer, which wasn't the check's zero, they were 0.05 V off. The measured values were interpolated or scaled from other doses, and the other elements and quantities are unchecked at this one. Measured with Dy alone, in other stacks: about −0.25 V from a 1 nm cap, of which an unknown share reached the interface (Van Elshocht et al., Journal of Vacuum Science and Technology B 27, 209, 2009). Measured with Gd alone, in other stacks: about −0.35 V from a cap of unknown dose, though +0.11 V without the gate's silicon overlayer (Caraveo-Frescas et al., Applied Physics Letters, 2012).", "limits": "There is no silicon channel, gate metal or fixed charge, and the layer was put at the interface by hand. The potentials have no explicit long-range electrostatics. PET-MAD's energies favour large dipoles more than r²SCAN's do, so it probably exaggerates differences between layers. The slab's free faces can set its gap. The melt's height is fixed by an assumed volume for each oxide, which the added thickness mostly repeats.", "note": "This is one small glass. Its step scatters from glass to glass by 0.6 to 1.2 V, depending on the layer, so only the mean of many is a prediction. A state's shares are of its weight inside VASP's PAW spheres, and another division would give other shares.", "caution": "Some of these results are doubtful; see the notes after them.", "zero_of_the_shifts": "The blank only adds HfO₂ to HfO₂, which should shift nothing, yet its vacuum step lies 0.21 ± 0.05 V from that of the stack with no layer, for an unknown cause. So the zero of these shifts is unsure by about that much, and those from the blank were mostly more negative than the measured ones.", "threshold_shift_of_all_cells_V": {"mean": -0.305, "standard_error": 0.072, "cells": 127, "mean_from_the_stack_with_no_layer": -0.09}, "r2SCAN": {"vacuum_step_hafnia_less_silica_eV": -2.025, "slab_gap_eV": 4.029, "highest_filled_state_shares": {"Si": 0.01, "O": 0.96, "Hf": 0.0, "Gd": 0.03, "Dy": 0.01}, "lowest_empty_state_shares": {"Si": 0.0, "O": 0.13, "Hf": 0.86, "Gd": 0.01, "Dy": 0.0}, "threshold_shift_V": 1.422, "largest_force_left_eV_per_angstrom": 0.088, "dopants": {"Dy": {"effective_coordination_number": 5.52, "oxygen_bond_angstrom": 2.278, "share_of_its_oxygens_on_Si": 0.64, "share_of_its_oxygens_on_Hf": 0.55}, "Gd": {"effective_coordination_number": 3.83, "oxygen_bond_angstrom": 2.217, "share_of_its_oxygens_on_Si": 0.78, "share_of_its_oxygens_on_Hf": 0.44}}, "Si_O_Si_bridges": 39, "oxygens_on_one_Si": 18, "O_O_bonds": 0}, "structure_from_the_learned_potentials": {"cell_angstrom": [10.5, 10.5, 28.0], "elements": "Si Si O O O O O Si O O Si O O O Si O O O Si O O Si Si O O O O Si O O O O Si O Si O Si O Si O O O O O Si O Si Si Si O O Si Si O O O O O O Si O O O O O Si O Si Si O Si O O O O Hf O Hf Hf Hf O O O O O O Hf Hf Hf O O O Hf Hf Hf O O O O O Hf O O O O Hf Hf O O Hf O Hf O O O Hf Hf O O O Hf Hf O O Hf O Hf Hf O Hf O Hf O O O O O O O O O O O O O O O Gd Dy Gd O O Dy O", "tags": "0001110101000000110010010001101100011110110111111000000001011011000101102221221221121121121221121121222211112222121212121211112221221111111122221111111111", "positions_angstrom": [[7.484, 8.54, 6.241], [7.099, 0.85, 6.23], [1.597, 6.34, 5.899], [2.095, 7.935, 12.801], [5.688, 7.375, 13.642], [8.5, 9.836, 11.5], [4.735, 9.194, 8.908], [1.635, 8.033, 11.289], [6.748, 2.186, 5.364], [0.111, 2.44, 14.251], [2.865, 2.581, 6.366], [6.34, 3.605, 7.474], [8.898, 7.745, 6.288], [1.711, 3.65, 5.93], [1.023, 4.974, 6.541], [5.766, 0.5, 7.13], [5.535, 2.905, 11.284], [9.933, 4.64, 13.07], [5.43, 6.338, 6.005], [4.28, 2.982, 5.726], [6.972, 5.112, 13.273], [6.027, 9.98, 8.38], [9.657, 0.68, 8.06], [9.71, 2.568, 11.48], [5.428, 6.012, 7.62], [2.886, 7.628, 7.856], [1.308, 4.886, 8.143], [5.503, 5.779, 13.257], [9.787, 4.73, 9.914], [9.919, 5.189, 6.349], [6.622, 0.333, 9.594], [8.129, 2.67, 13.543], [6.574, 5.019, 8.257], [10.076, 2.051, 8.854], [5.82, 3.424, 5.933], [1.474, 3.221, 10.116], [6.129, 0.413, 14.408], [0.066, 1.223, 16.681], [9.63, 3.061, 13.093], [6.456, 7.503, 5.575], [4.633, 10.294, 14.637], [9.531, 7.182, 13.796], [7.07, 8.876, 7.789], [5.928, 1.936, 14.912], [5.065, 4.318, 10.703], [6.356, 4.868, 9.828], [9.924, 5.705, 14.299], [0.737, 2.425, 15.762], [9.476, 9.099, 10.465], [3.097, 2.569, 7.966], [2.08, 8.963, 5.77], [1.762, 10.338, 6.6], [2.645, 7.499, 6.251], [8.332, 1.097, 7.25], [2.472, 10.2, 8.044], [7.482, 9.965, 5.43], [10.321, 6.966, 8.3], [2.76, 8.599, 10.288], [4.007, 6.961, 5.562], [10.195, 6.353, 9.835], [0.438, 9.142, 11.156], [2.395, 1.121, 5.846], [9.485, 9.946, 9.086], [3.744, 4.392, 9.71], [0.201, 0.15, 6.93], [9.241, 6.435, 7.178], [7.943, 5.784, 7.87], [10.359, 3.176, 10.051], [3.154, 8.936, 8.778], [9.096, 7.473, 10.415], [2.45, 3.801, 8.943], [5.884, 4.93, 5.277], [5.529, 4.168, 20.706], [5.531, 7.669, 20.7], [8.057, 0.675, 20.9], [6.13, 0.736, 18.401], [8.054, 7.673, 20.897], [4.273, 0.668, 22.284], [8.804, 9.894, 16.531], [9.522, 4.171, 22.296], [2.803, 7.665, 20.891], [4.754, 5.459, 11.862], [4.819, 9.522, 17.181], [0.282, 0.681, 20.702], [1.384, 5.996, 19.037], [0.988, 7.817, 16.953], [4.274, 4.166, 22.289], [7.872, 5.994, 17.069], [10.375, 7.711, 18.545], [5.562, 2.42, 22.663], [1.23, 2.525, 19.081], [0.278, 4.169, 20.712], [9.523, 7.672, 22.284], [5.06, 8.315, 15.336], [0.459, 4.375, 18.593], [3.123, 2.414, 22.718], [1.493, 9.176, 19.108], [9.393, 5.675, 18.372], [0.314, 9.423, 22.646], [8.726, 7.855, 17.126], [1.691, 9.419, 21.179], [0.28, 7.667, 20.702], [2.807, 0.672, 20.893], [3.124, 9.416, 22.704], [9.745, 9.757, 18.337], [3.588, 0.899, 16.137], [5.47, 3.949, 18.344], [6.58, 5.883, 18.866], [8.373, 5.927, 22.717], [9.526, 0.673, 22.287], [5.533, 0.679, 20.704], [1.687, 2.419, 21.192], [2.373, 2.358, 15.538], [5.562, 9.42, 22.651], [6.76, 2.485, 19.13], [6.939, 5.921, 21.189], [0.773, 0.626, 18.558], [8.054, 4.172, 20.909], [4.847, 4.886, 14.514], [3.124, 5.922, 22.715], [5.62, 7.754, 18.547], [6.941, 9.423, 21.188], [3.816, 4.59, 17.601], [0.933, 5.878, 14.891], [6.838, 3.764, 14.722], [6.986, 9.654, 15.176], [4.271, 7.666, 22.279], [1.686, 5.916, 21.191], [8.375, 9.422, 22.715], [2.718, 8.785, 17.466], [0.313, 5.923, 22.663], [6.938, 2.423, 21.194], [2.382, 9.805, 15.661], [7.565, 0.795, 17.113], [6.706, 9.375, 19.094], [6.635, 0.183, 12.929], [6.209, 7.198, 16.604], [4.793, 1.969, 17.518], [9.68, 9.63, 14.779], [2.627, 0.41, 17.852], [8.375, 2.421, 22.723], [5.562, 5.92, 22.656], [0.314, 2.418, 22.666], [2.803, 4.168, 20.906], [8.728, 5.168, 15.375], [3.393, 7.345, 15.71], [6.703, 4.257, 16.729], [2.926, 5.132, 15.755], [1.071, 8.236, 14.638], [7.15, 1.409, 11.251], [0.635, 3.812, 16.645], [1.054, 6.606, 10.678], [8.147, 8.818, 13.351], [3.763, 7.455, 18.482]]}, "structure_after_r2SCAN": {"cell_angstrom": [10.5, 10.5, 28.0], "elements": "Si Si O O O O O Si O O Si O O O Si O O O Si O O Si Si O O O O Si O O O O Si O Si O Si O Si O O O O O Si O Si Si Si O O Si Si O O O O O O Si O O O O O Si O Si Si O Si O O O O Hf O Hf Hf Hf O O O O O O Hf Hf Hf O O O Hf Hf Hf O O O O O Hf O O O O Hf Hf O O Hf O Hf O O O Hf Hf O O O Hf Hf O O Hf O Hf Hf O Hf O Hf O O O O O O O O O O O O O O O Gd Dy Gd O O Dy O", "tags": "0001110101000000110010010001101100011110110111111000000001011011000101102221221221121121121221121121222211112222121212121211112221221111111122221111111111", "positions_angstrom": [[7.484, 8.54, 6.241], [7.099, 0.85, 6.23], [1.597, 6.34, 5.899], [2.038, 7.874, 12.815], [5.404, 7.477, 13.518], [8.373, 9.834, 11.494], [4.735, 9.194, 8.908], [1.587, 8.034, 11.298], [6.748, 2.186, 5.364], [-0.241, 2.368, 14.099], [2.865, 2.581, 6.366], [6.34, 3.605, 7.474], [8.898, 7.745, 6.288], [1.711, 3.65, 5.93], [1.023, 4.974, 6.541], [5.766, 0.5, 7.13], [5.342, 3.013, 11.335], [9.647, 4.649, 12.979], [5.43, 6.338, 6.005], [4.28, 2.982, 5.726], [6.696, 5.21, 13.124], [6.027, 9.98, 8.38], [9.657, 0.68, 8.06], [9.576, 2.581, 11.39], [5.428, 6.012, 7.62], [2.886, 7.628, 7.856], [1.308, 4.886, 8.143], [5.233, 5.891, 13.106], [9.755, 4.749, 9.887], [9.919, 5.189, 6.349], [6.614, 0.368, 9.562], [7.819, 2.732, 13.336], [6.574, 5.019, 8.257], [10.076, 2.051, 8.854], [5.82, 3.424, 5.933], [1.44, 3.233, 10.116], [5.729, 0.452, 14.208], [-0.389, 1.161, 16.501], [9.352, 3.077, 12.959], [6.456, 7.503, 5.575], [4.221, 10.372, 14.46], [9.129, 7.183, 13.605], [7.07, 8.876, 7.789], [5.64, 1.989, 14.679], [4.96, 4.402, 10.642], [6.329, 4.852, 9.825], [9.513, 5.734, 14.18], [0.301, 2.387, 15.63], [9.413, 9.12, 10.506], [3.097, 2.569, 7.966], [2.08, 8.963, 5.77], [1.762, 10.338, 6.6], [2.645, 7.499, 6.251], [8.332, 1.097, 7.25], [2.472, 10.2, 8.044], [7.482, 9.965, 5.43], [10.321, 6.966, 8.3], [2.674, 8.646, 10.279], [4.007, 6.961, 5.562], [10.148, 6.374, 9.832], [0.347, 9.118, 11.28], [2.395, 1.121, 5.846], [9.509, 9.968, 9.126], [3.7, 4.444, 9.606], [0.201, 0.15, 6.93], [9.241, 6.435, 7.178], [7.943, 5.784, 7.87], [10.321, 3.194, 10.014], [3.154, 8.936, 8.778], [9.04, 7.494, 10.384], [2.409, 3.794, 8.92], [5.884, 4.93, 5.277], [4.959, 4.116, 20.497], [4.961, 7.617, 20.49], [7.486, 0.623, 20.691], [5.636, 0.683, 18.203], [7.484, 7.621, 20.688], [3.702, 0.616, 22.074], [8.346, 9.872, 16.347], [8.952, 4.119, 22.086], [2.232, 7.613, 20.681], [4.558, 5.626, 11.674], [4.332, 9.535, 16.989], [-0.288, 0.629, 20.493], [0.853, 5.941, 18.83], [0.499, 7.851, 16.737], [3.704, 4.114, 22.08], [7.37, 6.007, 16.888], [9.885, 7.686, 18.323], [4.992, 2.368, 22.454], [0.669, 2.479, 18.889], [-0.292, 4.117, 20.503], [8.952, 7.62, 22.075], [4.611, 8.387, 15.16], [-0.1, 4.34, 18.401], [2.553, 2.362, 22.509], [0.986, 9.131, 18.914], [8.875, 5.671, 18.18], [-0.256, 9.371, 22.437], [8.249, 7.841, 16.924], [1.121, 9.367, 20.97], [-0.29, 7.615, 20.492], [2.236, 0.62, 20.684], [2.554, 9.364, 22.495], [9.257, 9.718, 18.155], [3.119, 0.877, 15.971], [5.019, 3.903, 18.116], [6.061, 5.846, 18.666], [7.803, 5.874, 22.508], [8.956, 0.62, 22.078], [4.963, 0.627, 20.495], [1.116, 2.367, 20.983], [1.937, 2.366, 15.44], [4.992, 9.368, 22.442], [6.239, 2.436, 18.94], [6.368, 5.869, 20.979], [0.278, 0.579, 18.37], [7.484, 4.12, 20.7], [4.534, 4.968, 14.311], [2.554, 5.869, 22.506], [5.098, 7.709, 18.358], [6.371, 9.371, 20.978], [3.391, 4.573, 17.383], [0.5, 5.94, 14.805], [6.496, 3.815, 14.517], [6.54, 9.679, 15.01], [3.701, 7.614, 22.069], [1.116, 5.864, 20.982], [7.805, 9.37, 22.506], [2.225, 8.769, 17.266], [-0.257, 5.871, 22.454], [6.368, 2.37, 20.985], [1.95, 9.795, 15.448], [7.103, 0.751, 16.982], [6.173, 9.323, 18.902], [6.252, 0.178, 12.736], [5.73, 7.227, 16.427], [4.342, 1.94, 17.284], [9.218, 9.598, 14.616], [2.132, 0.374, 17.661], [7.804, 2.369, 22.513], [4.992, 5.868, 22.446], [-0.256, 2.366, 22.457], [2.233, 4.116, 20.697], [8.297, 5.185, 15.223], [2.985, 7.379, 15.59], [6.269, 4.246, 16.527], [2.543, 5.176, 15.519], [0.646, 8.271, 14.42], [6.996, 1.533, 11.218], [0.079, 3.767, 16.481], [1.002, 6.62, 10.679], [7.69, 8.769, 13.192], [3.244, 7.474, 18.322]]}, "notes_on_the_results": {"known_limit": "Where our DFT code holds a lanthanide's 4f shell in the core, it uses pslibrary's PAW files with an added f projector. That projector was set by agreement with VASP, so a repeat in VASP isn't wholly independent. "}, "run_times": ["melt and quench of 2 cells with the learned potential PET-MAD, 64 runs (154 atoms): 1,922 to 4,210 s each on 4 vCPUs (AMD EPYC, Intel Xeon).", "r²SCAN relaxation in VASP, 128 runs (154 atoms): 624 to 10,352 s each on 16 vCPUs (AMD EPYC, Intel Xeon).", "HSE06 single point in VASP, 4 runs (154 atoms): 999 to 1,909 s each on 16 vCPUs (AMD EPYC, Intel Xeon)."]}